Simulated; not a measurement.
{"formula": "KNa2LiBr4", "space_group": "Cmcm", "property": "effective masses", "method": {"name": "r²SCAN+rVV10 without spin–orbit coupling or phonons, as the bare bands' conductivity masses, averaged over each edge's carriers at 300 K", "program": "The DFT code and BoltzTraP2 26.3.1", "known_error": "We have no test on bands as narrow as its holes', whose masses depend strongly on the functional, and whose real carriers often hop as small polarons, while in our tests the electrons' masses of 12 semiconductors were 8% off HSE06's."}, "notes": ["A carrier's mass is the harmonic mean over directions.", "The distance to the next band is the least at one k-point, among the states within 0.1 eV of the edge.", "The remaining notes are on the crystal's structure and ground state.", "The gap of a halide in r²SCAN+rVV10 is typically 25 to 35% too narrow, by our tests."], "values": {"electron_mass_mₑ": 0.36, "electron_density_of_states_mass_mₑ": 0.36, "effective_density_of_conduction_states_at_300_K_per_cm3": 5.4e+18, "conduction_bottom_at": "Γ", "distance_to_the_next_conduction_band_eV": 0.89, "hole_mass_mₑ": 3.6, "hole_masses_by_direction_mₑ": {"along c": 2.0, "along a": 4.8, "along b": 7.5}, "hole_density_of_states_mass_mₑ": 3.4, "effective_density_of_valence_states_at_300_K_per_cm3": 1.6e+20, "valence_top_at": "Γ", "distance_to_the_next_valence_band_eV": 0.0}, "structure": {"cell": {"a": 4.229, "b": 14.231, "c": 14.532}, "sites": [["K", "4c", 0, 0.1165, 0.25], ["Na", "8f", 0, 0.3707, 0.0504], ["Li", "4c", 0, 0.8447, 0.25], ["Br", "4a", 0, 0, 0], ["Br", "4c", 0, 0.44, 0.25], ["Br", "8f", 0, 0.263, 0.618]], "relaxed_in": "r²SCAN+rVV10", "starting_structure": "a calculated one from the Alexandria database"}, "ground_state": {"method": "r²SCAN+rVV10", "program": "dft", "energy_above_hull_meV_per_atom": 17, "magnetic_order": "none"}, "run_times": {"this_property": ["r²SCAN+rVV10 single point with band energies, 6 runs (16 atoms, 24 k-points): from 4 s (bands at 30 k-points) to 14 s (bands at 239 k-points) on 16 vCPUs (AMD EPYC), summing to 59 s.", "BoltzTraP2, band interpolation and Boltzmann transport (16 atoms, 11 bands, 421 irreducible k-points): 18 s on 4 vCPUs (Intel Xeon).", "Together these used 17 vCPU-minutes."]}}